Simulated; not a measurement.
{"formula": "CdTe", "space_group": "F-43m", "property": "the optical frequencies, with the atoms that move in each", "method": {"name": "lattice dynamics at Γ, starting from the crystal as relaxed in BEEF-vdW", "program": "VASP 6.6.1", "run_in": "BEEF-vdW", "as_run": ["VASP calculated the vibrations at Γ from displacements in BEEF-vdW, for the relaxed crystal."], "in_general": "The harmonic frequencies at the zone centre of the primitive cell are calculated in the ground state's own method and magnetic order, for a metal or an insulator. They leave out the longitudinal shift, anharmonicity and the rest of the zone, so they can't show that a crystal is stable. Against 15 or more crystals' measurements, r²SCAN's and HSE06's highest frequency was typically 2 or 3% off, more if soft. Our DFT code gives the force constants, or VASP the forces on displaced atoms, from which our own scripts take them. The scripts impose the crystal's symmetry and the acoustic sum rule, and find the modes."}, "notes": ["VASP calculated the vibrations at Γ from displacements in BEEF-vdW, for the relaxed crystal."], "structure": {"cell": {"a": 6.678}, "sites": [["Cd", "4a", 0, 0, 0], ["Te", "4c", 0.25, 0.25, 0.25]], "relaxed_in": "BEEF-vdW", "starting_structure": "a measured one from the Crystallography Open Database"}, "values": {"lowest_optical_vibration_at_Γ_in_cm⁻¹": 127, "highest_vibration_at_Γ_without_the_longitudinal_shift_in_cm⁻¹": 127}, "notes_on_the_results": {"notes": ["Optical vibrations at Γ in cm⁻¹: 127 (×3). Its kinetic energy is 53% Cd and 47% Te. In a polar crystal these are the transverse frequencies.", "Each element's frequency in cm⁻¹, if one of its atoms moved in every primitive cell, all in step, with the other atoms held, as a root mean square over sites and directions: Cd 92 and Te 87. The root mean square of all the frequencies at Γ, with the three acoustic ones as zero, is 90 cm⁻¹."]}, "run_times": {"this_calculation": ["VASP, BEEF-vdW forces in one displaced cell for Γ phonons, 2 runs (2 atoms, 8×8×8 k-mesh): 50 s each on 16 vCPUs (AMD EPYC)."]}}